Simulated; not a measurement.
{"formula": "CrV3O9", "space_group": "C2/c", "property": "surface energy and band edges", "of": {"face": "(1 1 0)", "terminations": ["V, with O at 0.18 Å and O at 0.34 Å beneath it as cut", "O, with O at 0.41 Å and O at 0.54 Å beneath it as cut"]}, "method": {"name": "r²SCAN+U (U = 1 eV on Cr and 1 eV on V) on a slab, with HSE06 for the band edges that are marked so", "program": "dft"}, "notes": ["The cut breaks 4.6 V–O (1.66 to 1.77 Å) and 3.0 Cr–O (1.95 to 1.97 Å) bonds per nm², for the two new faces together.", "The slab's two sides differ, so its energy and stress are their means, and any pair of numbers is in the order of the terminations.", "With a U, the d or f electrons at a face may have several states, and no other was sought.", "The slab is bare and stoichiometric. A learned potential (PET-OMat) chose its cut and starting positions, from which r²SCAN+U relaxed it, with its middle held.", "The remaining notes are on the crystal's structure and ground state.", "In our tests on oxides, the gap in r²SCAN with a U missed measured ones by 0.5 eV on average, and was about as often too wide as too narrow.", "r²SCAN+U can choose the wrong magnetic order, or give one to a crystal that really has none."], "caution": "Some of these results are doubtful; see the notes after them.", "values": {"mean_surface_energy_J_per_m2": null, "ionisation_energy_eV": null, "electron_affinity_eV": null}, "structure": {"cell": {"a": 13.934, "b": 6.939, "c": 9.947, "beta": 125.88}, "sites": [["Cr", "4c", 0.25, 0.25, 0], ["V", "4e", 0, 0.4809, 0.25], ["V", "8f", 0.1233, 0.1024, 0.1819], ["O", "4a", 0, 0, 0], ["O", "8f", 0.0745, 0.3309, 0.1967], ["O", "8f", 0.1003, 0.3832, 0.9093], ["O", "8f", 0.1645, 0.0346, 0.8443], ["O", "8f", 0.2339, 0.1266, 0.1638]], "relaxed_in": "r²SCAN+U (U = 1 eV on Cr and 1 eV on V)", "starting_structure": "a calculated one from the Alexandria database", "slab": {"atoms": 78, "thickness_A": 17.7, "surface_cell": {"a": 7.78, "b": 8.85, "gamma": 106.8}}}, "ground_state": {"method": "r²SCAN+U", "program": "dft", "energy_above_hull_meV_per_atom": 16, "magnetic_order": "antiferromagnetic"}, "notes_on_the_results": {"notes": ["The slab, or the cell that it's set against, may not have kept the crystal's state of spins and orbitals, since the slab has under a quarter of that cell's gap. So its figures are unreliable, and none is given as a value."], "on_the_method": {"known_error": "None applies, since it gives no value."}}, "run_times": {"this_property": ["The learned potential PET-OMat, first guess at the structure, which DFT may not use (26 atoms): 10 s on 4 vCPUs (AMD EPYC).", "The learned potential PET-OMat, screening and relaxations of candidate slabs, 4 runs: from 92 s (at most 96 atoms, 1 face) to 14 min (at most 96 atoms, 12 faces) on 16 vCPUs, summing to 26 min.", "r²SCAN+U single point, 25 runs (spin-polarised): from 19 s (26 atoms, 30 k-points) to 58 min (78 atoms, 48 k-points, cell with vacuum) on 16 vCPUs, summing to 3.9 h.", "r²SCAN+U relaxation in a fixed cell, 10 runs (spin-polarised, cell with vacuum): from 3.4 min (52 atoms, 6 k-points, 13 steps) to 15 min (78 atoms, 25 k-points, 5 steps) on 16 vCPUs (Intel Xeon), summing to 74 min.", "r²SCAN+U single point with band energies, 5 runs (spin-polarised): from 20 s (26 atoms, 3×3×3 k-mesh, bands at 1 k-point) to 19 min (78 atoms, 49 k-points, bands at 20 k-points, cell with vacuum) on 16 vCPUs (Intel Xeon), summing to 57 min.", "HSE06 single point with band energies (26 atoms, 3×3×3 k-mesh, bands at 5 k-points, spin-polarised): 2.5 min on 16 vCPUs (Intel Xeon).", "HSE06 single point, 4 runs (spin-polarised, cell with vacuum): from 3.2 min (52 atoms, 4 k-points) to 13 min (52 atoms, 9 k-points) on 16 vCPUs (Intel Xeon), summing to 30 min.", "Together these used 112 vCPU-hours.", "These runs were for 5 cuts of its faces together."]}}